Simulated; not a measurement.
{"formula": "Ca[B(OH)4]2", "space_group": "P-1", "property": "relaxed structure and formation energy", "method": {"name": "r²SCAN+rVV10", "program": "dft", "known_error": "On layered crystals in our tests, it missed measured formation enthalpies by 0.08 eV per atom and volumes by 1.9% on average. Its competing phases and elements may have used any of our builds. Put on one zero, their energies agreed within 0.13 meV per atom in nine of ten, but about one magnetic run in fifty ended in another state."}, "notes": ["The hull is built from a list of measured and predicted phases of these elements, in the same method. Most of those were relaxed by a learned potential and then loosely by DFT, which in a few left the potential's cell as it was.", "The formation energy leaves out zero-point energy, which matters with so much hydrogen.", "A label such as H1 counts that element's sites, in the structure's order.", "The formation energy is relative to fcc Ca, H₂ molecules, α-rhombohedral B and O₂ molecules.", "The gap in r²SCAN+rVV10 is typically 20 to 30% too narrow, by our tests."], "structure": {"cell": {"a": 5.599, "b": 7.79, "c": 7.701, "alpha": 64.79, "beta": 71.62, "gamma": 71.89}, "sites": [["Ca", "2i", 0.1733, 0.2408, 0.3069], ["H", "2i", -0.0681, 0.869, 1.0111], ["H", "2i", 0.1359, 0.7931, 0.2905], ["H", "2i", 0.1235, 0.3789, 0.7049], ["H", "2i", 0.3446, 0.4522, 0.4564], ["H", "2i", 0.195, 0.5909, 0.9647], ["H", "2i", 0.3647, 0.801, 0.578], ["H", "2i", 0.4449, 0.0635, 0.7891], ["H", "2i", 0.4347, 0.821, 0.0519], ["B", "2i", 0.1723, 0.9752, 0.7368], ["B", "2i", 0.3933, 0.4425, 0.7871], ["O", "2i", 0.0071, 0.1477, 0.1138], ["O", "2i", 0.0537, 0.1833, 0.6773], ["O", "2i", 0.1897, 0.4934, 0.6744], ["O", "2i", 0.2297, 0.9193, 0.5655], ["O", "2i", 0.2835, 0.4588, 0.9772], ["O", "2i", 0.4036, 0.9412, 0.8084], ["O", "2i", 0.4304, 0.42, 0.3378], ["O", "2i", 0.467, 0.7582, 0.1858]], "relaxed_in": "r²SCAN+rVV10", "before_relaxation": {"source": "a calculated one from the Materials Project", "space_group": "P-1", "cell": {"a": 5.733, "b": 7.734, "c": 7.986, "alpha": 65.27, "beta": 71.8, "gamma": 72.68}, "sites": [["Ca", "2i", 0.1697, 0.2344, 0.3166], ["H", "2i", 0.0339, 0.7442, 0.9584], ["H", "2i", 0.1287, 0.7967, 0.291], ["H", "2i", 0.1401, 0.3617, 0.7021], ["H", "2i", 0.345, 0.4577, 0.4499], ["H", "2i", 0.3558, 0.5704, 0.969], ["H", "2i", 0.3681, 0.7998, 0.5747], ["H", "2i", 0.4283, 0.0554, 0.8008], ["H", "2i", 0.4284, 0.8279, 0.0553], ["B", "2i", 0.168, 0.9744, 0.732], ["B", "2i", 0.3965, 0.4353, 0.7865], ["O", "2i", 0.0318, 0.1291, 0.1277], ["O", "2i", 0.0563, 0.1848, 0.6629], ["O", "2i", 0.1952, 0.4797, 0.6851], ["O", "2i", 0.2328, 0.9165, 0.5624], ["O", "2i", 0.2926, 0.4653, 0.9713], ["O", "2i", 0.3943, 0.934, 0.8042], ["O", "2i", 0.4298, 0.4251, 0.3349], ["O", "2i", 0.4643, 0.766, 0.1836]]}}, "values": {"formation_energy_eV_per_atom": -1.784, "energy_above_hull_meV_per_atom": 4, "cohesive_energy_eV_per_atom": 4.75, "band_gap_eV": 5.87, "gap_is_direct": false, "least_direct_gap_eV": 5.97, "density_g_per_cm3": 2.33, "volume_Å3_per_atom": 7.43, "magnetic_order": "none", "dimensions_of_bonding": 2, "is_polar": false, "nearest_neighbours_Å": {"H–O": 0.96, "B–O": 1.44, "Ca–O": 2.39}, "neighbours": {"Ca": "8 O at 2.39 to 2.63 Å", "H1": "1 O at 0.96 Å, facing 1 O at 2.28 Å (O–H···O 156°)", "H2, H3 and H5": "1 O at 0.97 to 0.99 Å, facing 1 O at 1.76 to 1.93 Å (O–H···O 161 to 168°)", "H4, H6, H7 and H8": "1 O at 0.98 to 0.99 Å, facing 1 O at 1.71 to 1.74 Å (O–H···O 165 to 176°)", "B1 and B2": "4 O at 1.44 to 1.50 Å", "O1, O2, O3, O5, O6 and O7": "1 H at 0.96 to 0.99 Å, 1 B at 1.44 to 1.50 Å and 1 Ca at 2.39 to 2.58 Å", "O4": "1 H at 0.98 Å, 1 B at 1.47 Å and 2 Ca at 2.45 and 2.63 Å", "O8": "1 H at 0.98 Å and 1 B at 1.47 Å"}, "lowest_mixture_of_other_formulas": [{"formula": "CaB2O(OH)6·2H2O", "space_group": "P-1", "share_of_atoms": 0.662, "formation_energy_eV_per_atom": -1.692, "structure_is_from": "the Materials Project"}, {"formula": "Ca3[B3O3(OH)6]2·2H2O", "space_group": "C2/c", "share_of_atoms": 0.338, "formation_energy_eV_per_atom": -1.976}], "energy_above_that_mixture_meV_per_atom": 4}, "measured": ["Measured: density 2.14 g/cm³ (frolovite, measured specific gravity).", "Measured: density 2.14 g/cm³ (frolovite)."], "notes_on_the_results": {"notes": ["DFT reaches this structure both by itself and after a learned potential has taken the relaxation's first steps. No distortion of lower symmetry was looked for, except any that an order of spins or orbitals brings, so the crystal may be unstable against one.", "Through its 8 O, Ca shares edges with 1 Ca and 2 B, and corners with 4 B. Through its 4 O, B1 shares edges with 2 Ca, and a corner with 1 Ca. Through its 4 O, B2 shares corners with 3 Ca.", "The strongest bonds, judged by their lengths, form layers, and the shortest contact between those is H–O at 1.71 Å. Between atoms other than H it is O–O at 2.68 Å.", "No moments survive from a start with parallel spins.", "The band gap is indirect, from the zone-boundary point k = (0, 0, 0.5) to Γ. The least direct gap lies at Γ. Here k is in the reciprocal axes of the conventional cell."]}, "run_times": {"relaxation_and_ground_state": ["The learned potential PET-MAD, first guess at the structure, which DFT may not use (38 atoms): 22 s on 4 vCPUs (Intel Xeon).", "r²SCAN+rVV10 single point, 2 runs (38 atoms, 36 k-points, spin-polarised): 10 s each on 16 vCPUs (AMD EPYC).", "r²SCAN+rVV10 relaxation, 3 runs (38 atoms): from 19 s (160 k-points, 2 steps) to 21 s (36 k-points, 10 steps) on 16 vCPUs (AMD EPYC), summing to 60 s.", "r²SCAN+rVV10 single point with band energies, 2 runs (38 atoms, 36 k-points): 10 s (bands at 37 k-points) and 23 s (bands at 143 k-points) on 16 vCPUs (AMD EPYC).", "Together these used 32 vCPU-minutes."]}}